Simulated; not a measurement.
{"formula": "Hf5Ru6Al", "space_group": "Immm", "property": "electric field gradients and quadrupole couplings", "method": {"name": "r²SCAN", "program": "dft", "known_error": "In our tests on 74 crystals, 83 quadrupole couplings of various elements lay typically 10% from the measured ones, and within 25% four times in five, though small ones can be far off."}, "notes": ["The gradients are for atoms at rest. Vzz is the tensor's principal value of largest size. A coupling is the size of eQVzz/h, for the isotope's tabulated quadrupole moment Q (Stone, IAEA, INDC(NDS)-0833, 2021). A site's number counts its element's sites in the structure's order.", "Spin–orbit coupling is left out, which can move the gradients at and beside Hf. In our tests it moved some heavy elements' by next to nothing, and Bi's in Bi₂Se₃ by over half."], "caution": "Some of these results are doubtful; see the notes after them.", "structure": {"cell": {"a": 4.513, "b": 6.397, "c": 13.54}, "sites": [["Hf", "2a", 0, 0, 0], ["Hf", "4i", 0, 0, 0.3402], ["Hf", "4j", 0.5, 0, 0.1681], ["Ru", "4h", 0, 0.2505, 0.5], ["Ru", "8l", 0, 0.2506, 0.1663], ["Al", "2d", 0.5, 0, 0.5]], "relaxed_in": "r²SCAN", "starting_structure": "a calculated one from the Alexandria database"}, "values": {"sites": {"Hf1": {"Vzz_1e21_V_per_m2": -5.09, "asymmetry": 0.71, "isotope": "177Hf", "quadrupole_coupling_size_MHz": 415, "highest_NQR_line_MHz": 84.2}, "Hf2": {"Vzz_1e21_V_per_m2": -1.71, "asymmetry": 0.74, "isotope": "177Hf", "quadrupole_coupling_size_MHz": 139, "highest_NQR_line_MHz": 28.1}, "Hf3": {"Vzz_1e21_V_per_m2": null}, "Ru1": {"Vzz_1e21_V_per_m2": 2.8, "asymmetry": 0.96, "isotope": "101Ru", "quadrupole_coupling_size_MHz": 31.1, "highest_NQR_line_MHz": 8.28}, "Ru2": {"Vzz_1e21_V_per_m2": -2.19, "asymmetry": 0.19, "isotope": "101Ru", "quadrupole_coupling_size_MHz": 24.3, "highest_NQR_line_MHz": 7.24}, "Al": {"Vzz_1e21_V_per_m2": -0.04, "asymmetry": 0.06, "Vzz_axis": "along c", "isotope": "27Al", "quadrupole_coupling_size_MHz": 0.149, "highest_NQR_line_MHz": 0.045}}}, "ground_state": {"method": "r²SCAN", "program": "dft", "energy_above_hull_meV_per_atom": 0, "magnetic_order": "none"}, "notes_on_the_results": {"notes": ["In 10²¹ V/m², Vzz comes out as +0.49 (asymmetry 0.20) at Hf3. That isn't given as a value, since it changes much with the k-points.", "At Al, a coarser mesh of k-points changes the gradient by 20%.", "By Löwdin's projections, Al's p orbital along the axis of Vzz holds 0.77 electrons, and the two across it 0.78 each on average. These counts move charge from anions to cations, so they compare only between sites with like neighbours, and to about 0.03 electron. In our tests an imbalance of under 0.2 electron followed the gradient poorly.", "At Hf1, Hf2, Ru1 and Ru2, a coarser mesh of k-points may change the gradient by up to a quarter, or by 0.04 × 10²¹ V/m² where it is small.", "Where the asymmetry is near 1, Vzz's sign and axis say little."]}, "run_times": {"this_property": ["r²SCAN single point with electric field gradients, 2 runs (12 atoms): 13 s (480 k-points) and 21 s (960 k-points) on 16 vCPUs (AMD EPYC).", "r²SCAN single point (12 atoms, 480 k-points): 21 s on 16 vCPUs (AMD EPYC).", "Together these used 15 vCPU-minutes."]}}